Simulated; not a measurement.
{"formula": "Ac2MnScO6", "space_group": "P4/mmm", "property": "orbital make-up of the electronic states", "method": {"name": "r²SCAN+U (U = 1.7 eV on Mn), with Löwdin's projections of the states", "program": "our DFT code", "known_error": "In our tests on eleven compounds of Cr to Ni, VASP's U, which acts on other orbitals than our DFT code's, gave the d states 1 to 9 points more of the valence edge, in one made the lowest empty state another band's, and moved the d states' centre up by up to 0.4 eV and the anion's p down by up to 0.6 in the five where those were compared, while another choice of orbitals often changes a share by 10 to 60% of itself."}, "notes": ["Our DFT code projects the states on free atoms' orbitals, made orthogonal by Löwdin's method, and our own script averages over energy, so counts and shares are approximate.", "A shell's centre is the mean energy of the middle 80% of its filled states, over all its element's atoms, and its marks are the means around their 10% and 90% points. Its count includes its share of the bonds, so a formally empty shell has one too.", "What a shell has below the lowest energy that is counted, as in the 2s bands of N, O and F, is left out, so its count can be short.", "Energies are from the Fermi level, and states are counted down to −12 eV. A shell may have gaps between its marks, so its centre is a mean and needn't be a level. Weight in a distant band can pull a mark far out, and the centre too.", "The U lowers the filled states of the shell that it acts on and raises the empty ones, so these figures depend on its size.", "Densities of states are of both spins, and are converged to about 5%, except beside narrow peaks and in dips. Those at the Fermi level are averaged over about 0.1 eV, so beside a steep edge they take in its tail.", "The rest of the states lies in shells that aren't named, such as most elements' outer s, or in no orbital, as between the atoms. Most metals' empty p shells aren't projected on, so their neighbours' counts and shares take in part of that weight.", "The d shells of Sc and Ac are wide enough to take in part of the neighbours' states, so their weight in the filled states and at the Fermi level can be too high.", "The f shell of Ac is empty in the free atom, so its count is mixed in from other states, and its weight in the filled states and at the Fermi level depends much on the projection.", "The values leave out spin–orbit coupling.", "The remaining notes are on the crystal's structure and ground state.", "r²SCAN+U can choose the wrong magnetic order, or give one to a crystal that really has none."], "caution": "The crystal's structure or ground state is in some doubt; see the notes after the results.", "values": {"filled_shells": {"Mn 3d": {"electrons_per_atom": 4.9, "centre_eV": -4.9, "lower_mark_eV": -6.9, "upper_mark_eV": -2.1}, "Sc 3d": {"electrons_per_atom": 1.2, "centre_eV": -5.12, "lower_mark_eV": -6.2, "upper_mark_eV": -3.8}, "Ac 6d": {"electrons_per_atom": 1.0, "centre_eV": -4.98, "lower_mark_eV": -6.5, "upper_mark_eV": -3.4}, "Ac 5f": {"electrons_per_atom": 0.4, "centre_eV": -4.51, "lower_mark_eV": -6.5, "upper_mark_eV": -3.1}, "O 2p": {"electrons_per_atom": 4.9, "centre_eV": -4.5, "lower_mark_eV": -6.4, "upper_mark_eV": -3.0}}, "states_at_the_fermi_level_per_eV_per_atom": 0.056, "mean_states_per_eV_per_atom_in_ranges_from_the_fermi_level": {"−1.5 to 0 eV": 0.039, "−0.3 to 0 eV": 0.052, "0 to 0.3 eV": 0.062, "0 to 1.5 eV": 0.067}, "shares_at_the_fermi_level_percent": {"Mn 3d": 50, "O 2p": 41, "Sc 3d": 2, "Ac 5f": 1, "Ac 6d": 1, "the rest": 6}, "states_at_the_fermi_level_per_eV_per_atom_of_its_element": {"Mn 3d": 0.28, "Sc 3d": 0.011, "Ac 6d": 0.001, "Ac 5f": 0.002, "O 2p": 0.038}}, "structure": {"cell": {"a": 4.064, "c": 7.962}, "sites": [["Mn", "1a", 0, 0, 0], ["Sc", "1b", 0, 0, 0.5], ["Ac", "2h", 0.5, 0.5, 0.243], ["O", "2e", 0, 0.5, 0.5], ["O", "2f", 0, 0.5, 0], ["O", "2g", 0, 0, 0.241]], "relaxed_in": "r²SCAN+U (U = 1.7 eV on Mn)", "starting_structure": "a calculated one from the Alexandria database"}, "ground_state": {"method": "r²SCAN+U", "program": "our DFT code", "energy_above_hull_meV_per_atom": 49, "magnetic_order": "ferromagnetic", "kind_of_order_is_decided_in_this_method": false}, "notes_on_the_results": {"notes": ["Within 1.5 eV of the Fermi level the density of states, per eV and atom and averaged over about 0.1 eV, is highest (0.12) at +0.70 eV. It stays above half of that from +0.12 to +1.08 eV. Unaveraged, it is under 0.002, as in a gap or a very light band, from about +1.20 to +1.45 eV.", "The remaining notes are on the crystal's structure and ground state.", "The Mn ions lie on a symmetry axis and, by a rough count from the net moment, may have their d level partly filled, and no run started from a Jahn–Teller distortion that alternates from ion to ion. So r²SCAN+U could have missed a gap that needs such a distortion, or an order of the orbitals or charges.", "The electrons with a U may settle in several states, and this is the lowest that a search found in this cell.", "The crystal comes out as a metal with its U, which suits insulators: a U favours moments, and an order of charges or orbitals that would open a gap can be missed."]}, "run_times": {"this_property": ["Our DFT code, r²SCAN+U single point with density of states (10 atoms, 405 k-points, 2,304-point k-mesh for the density of states, spin-polarised): 2.1 min on 16 vCPUs (Intel Xeon)."]}}